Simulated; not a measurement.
{"formula": "CoCrO4", "space_group": "Cmcm", "property": "phonon spectrum", "method": {"name": "harmonic phonons by finite displacements in r²SCAN+U", "program": "The DFT code for the forces and phonopy 4.13 for the interpolation, with our own scripts for the force constants and sums", "known_error": "In our tests of r²SCAN on magnetic insulators, mostly with a U, the highest optical frequency at Γ, without any longitudinal shift, was typically 1% from the measured one and at worst 35% (17 crystals), and the entropy, which lacks the spins' part, up to 22% too low (4)."}, "notes": ["The force constants are from frozen waves at 10 distinct wavevectors, on a superlattice that is at least 11 Å across.", "Its magnetic state has less symmetry than its space group, as has any distortion that comes with it, which can split modes, and where it makes two kinds of one named point, the softer is listed.", "The LO–TO splitting is from Born charges and ε∞ found by perturbation theory with PBEsol+U, on the crystal as relaxed in PBEsol+U, with a U of 3.32 eV on Co and 2.8 eV on Cr, so the longitudinal modes and the highest frequency are less sure than the rest.", "The optical frequencies at Γ are without the shift of the longitudinal modes.", "The sums over the modes are given whether or not the crystal survives to each temperature, and leave out anharmonicity, thermal expansion and the spins' part.", "An instability between the calculated wavevectors could be missed, as could a weak one to a uniform strain.", "The Debye temperature is that of a Debye spectrum with the same mean frequency, and can lie far from the usual one, which rests on the sound waves.", "The dispersion's lines are in the reciprocal axes of the conventional cell, and run from Γ up to the wave that doubles the primitive cell. A point with * is interpolated, which is least sure for the lowest branches, and can make a real mode imaginary. At ζ = 0 the longitudinal modes have their shift for that direction. The moments make some equivalent directions unlike. Each line is only one of those, and its indices don't say which.", "Wavevectors q are in the reciprocal axes of the conventional cell. After ≡ comes the shortest equivalent one.", "The remaining notes are on the crystal's structure and ground state.", "In our tests on oxides, the gap in r²SCAN with a U missed measured ones by 0.5 eV on average, and was about as often too wide as too narrow.", "r²SCAN+U can choose the wrong magnetic order, or give one to a crystal that really has none."], "values": {"has_imaginary_modes": false, "highest_frequency_cm-1": 1004, "optical_frequencies_at_gamma_cm-1": [139, 146, 167, 169, 174, 174, 180, 188, 229, 234, 237, 249, 280, 313, 323, 370, 380, 382, 398, 401, 407, 409, 411, 418, 421, 750, 789, 823, 824, 952, 954, 964, 983], "highest_longitudinal_frequency_at_gamma_cm-1": 1002, "frequencies_at_zone_boundary_cm-1": {"q = (0, 0, 1/2)": [88, 88, 91, 91, 112, 112, 182, 182, 205, 205, 214, 214, 229, 229, 254, 254, 333, 333, 377, 377, 380, 380, 402, 402, 407, 407, 435, 435, 770, 770, 822, 822, 954, 954, 1003, 1003], "q = (1/2, 1/2, 0)": [89, 102, 120, 123, 151, 152, 175, 187, 199, 204, 217, 220, 252, 253, 262, 262, 293, 311, 342, 364, 369, 388, 397, 403, 409, 419, 434, 450, 795, 808, 832, 883, 964, 969, 970, 978], "q = (1, 0, 0) ≡ (0, 1, 0)": [93, 100, 140, 141, 145, 153, 170, 178, 186, 188, 191, 223, 224, 234, 251, 258, 260, 298, 351, 367, 371, 385, 386, 403, 423, 431, 435, 472, 750, 803, 851, 854, 964, 977, 978, 998], "q = (1, 0, 1/2) ≡ (0, 1, 1/2)": [102, 102, 132, 132, 159, 159, 184, 184, 190, 190, 213, 213, 223, 223, 238, 238, 277, 277, 365, 365, 384, 384, 407, 407, 407, 407, 454, 454, 778, 778, 851, 851, 979, 979, 982, 982], "q = (1/2, 1/2, 1/2)": [107, 107, 122, 122, 155, 155, 182, 182, 205, 205, 215, 215, 240, 240, 275, 275, 291, 291, 354, 354, 385, 385, 402, 402, 408, 408, 440, 440, 801, 801, 852, 852, 960, 960, 984, 984]}, "dispersion_cm-1": {"(ζ, 0, 0)": {"ζ = 0": [0, 0, 0, 139, 146, 167, 169, 174, 174, 180, 189, 229, 234, 237, 280, 302, 313, 323, 370, 380, 382, 398, 401, 407, 409, 411, 418, 421, 751, 823, 824, 905, 952, 954, 964, 983], "ζ = 1/2*": [94, 98, 118, 132, 150, 159, 170, 176, 186, 209, 220, 244, 246, 254, 262, 274, 281, 293, 346, 358, 382, 385, 402, 405, 411, 417, 420, 453, 802, 806, 830, 891, 965, 966, 973, 973], "ζ = 1": [93, 100, 140, 141, 145, 153, 170, 178, 186, 188, 191, 223, 224, 234, 251, 258, 260, 298, 351, 367, 371, 385, 386, 403, 423, 431, 435, 472, 750, 803, 851, 854, 964, 977, 978, 998]}, "(0, ζ, 0)": {"ζ = 0": [0, 0, 0, 139, 146, 167, 169, 174, 174, 180, 188, 234, 237, 249, 252, 284, 313, 323, 370, 380, 382, 398, 401, 407, 409, 418, 418, 421, 751, 789, 823, 857, 952, 954, 983, 999], "ζ = 1/2*": [61, 62, 105, 139, 152, 158, 160, 164, 189, 195, 199, 203, 249, 250, 251, 263, 278, 309, 367, 373, 378, 390, 393, 399, 420, 422, 424, 454, 751, 795, 838, 857, 961, 965, 980, 1001], "ζ = 1": [93, 100, 140, 141, 145, 153, 170, 178, 186, 188, 191, 223, 224, 234, 251, 258, 260, 298, 351, 367, 371, 385, 386, 403, 423, 431, 435, 472, 750, 803, 851, 854, 964, 977, 978, 998]}, "(0, 0, ζ)": {"ζ = 0": [0, 0, 0, 139, 146, 167, 169, 174, 180, 185, 188, 229, 234, 237, 249, 280, 313, 341, 370, 380, 382, 398, 401, 407, 409, 411, 418, 430, 751, 789, 823, 824, 952, 964, 983, 1002], "ζ = 1/4*": [45, 47, 68, 127, 131, 132, 176, 186, 186, 194, 202, 224, 229, 242, 254, 259, 323, 338, 372, 374, 387, 392, 394, 406, 408, 409, 428, 433, 756, 783, 823, 823, 953, 959, 993, 1003], "ζ = 1/2": [88, 88, 91, 91, 112, 112, 182, 182, 205, 205, 214, 214, 229, 229, 254, 254, 333, 333, 377, 377, 380, 380, 402, 402, 407, 407, 435, 435, 770, 770, 822, 822, 954, 954, 1003, 1003]}}, "density_of_states": {"bin_width_cm-1": 100, "percent_of_modes": [4, 23, 22, 15, 15, 0, 0, 4, 7, 11, 0]}, "mean_frequency_cm-1": 407, "mean_frequency_by_element_cm-1": {"Co": 198, "Cr": 447, "O": 450}, "debye_temperature_of_the_mean_frequency_K": 782, "widest_gap_cm-1": 278, "branch_groups": [{"branches": 28, "range_cm-1": [0, 472], "kinetic_energy_percent": {"O": 64, "Co": 21, "Cr": 14}}, {"branches": 4, "range_cm-1": [750, 905], "kinetic_energy_percent": {"O": 77, "Cr": 23}}, {"branches": 4, "range_cm-1": [952, 1004], "kinetic_energy_percent": {"O": 74, "Cr": 26}}], "zero_point_energy_meV_per_atom": 75.8, "vibrational_free_energy_meV_per_atom": {"50 K": 76, "100 K": 74, "200 K": 66, "298 K": 51, "600 K": -31, "1000 K": -194}, "vibrational_entropy_J_per_K_mol_atoms": {"50 K": 0.9, "100 K": 4.2, "200 K": 11.9, "298 K": 18.4, "600 K": 32.7, "1000 K": 44.7}, "isochoric_heat_capacity_J_per_K_mol_atoms": {"50 K": 2.4, "100 K": 7.6, "200 K": 14.5, "298 K": 18.1, "600 K": 22.5, "1000 K": 24.0}, "isochoric_specific_heat_at_298_K_J_per_g_K": 0.62, "mean_on_site_force_constant_N_per_m": {"Co": 158, "Cr": 951, "O": 264}, "rms_displacement_along_one_axis_at_298_K_Å": {"Co": 0.078, "Cr": 0.071, "O": 0.093}, "rms_displacement_along_one_axis_at_0_K_Å": {"Co": 0.042, "Cr": 0.038, "O": 0.059}, "rms_displacement_by_axis_at_298_K_Å": {"Co": {"a": 0.077, "b": 0.081, "c": 0.076}, "Cr": {"a": 0.064, "b": 0.07, "c": 0.077}, "O": {"a": 0.091, "b": 0.093, "c": 0.094}}}, "structure": {"cell": {"a": 5.504, "b": 8.242, "c": 6.291}, "sites": [["Co", "4a", 0, 0, 0], ["Cr", "4c", 0, 0.359, 0.25], ["O", "8f", 0, 0.2455, 0.0418], ["O", "8g", 0.2527, 0.4753, 0.25]], "relaxed_in": "r²SCAN+U (U = 2.3 eV on Co and 1 eV on Cr)", "starting_structure": "a measured one from the Crystallography Open Database"}, "ground_state": {"method": "r²SCAN+U", "program": "dft", "energy_above_hull_meV_per_atom": 0, "magnetic_order": "antiferromagnetic"}, "notes_on_the_results": {"notes": ["The zone's boundary is listed only where a wave doubles the cell. The softest mode there has 38% of its kinetic energy on Co, 35% on O and 27% on Cr, and moves the atoms mostly along b.", "The forces are those of its calculated antiferromagnetic order at 0 K."]}, "run_times": {"this_property": ["r²SCAN+U single point, 134 runs (spin-polarised): from 23 s (24 atoms, 96 k-points) to 6.5 min (96 atoms, 24 k-points) on 16 vCPUs (AMD EPYC), summing to 5.6 h.", "PBEsol+U single point, 4 runs (24 atoms, spin-polarised): from 8 s (24 k-points, light settings) to 22 s (36 k-points) on 4 vCPUs (AMD EPYC), summing to 60 s.", "PBEsol+U single point (24 atoms, 140 k-points, spin-polarised): 44 s on 16 vCPUs (Intel Xeon).", "PBEsol+U search for the lowest filling of the orbitals, 2 runs (24 atoms, 12 k-points, spin-polarised, light settings): 8 s to 2.0 min each on 4 vCPUs (AMD EPYC).", "PBEsol+U relaxation (24 atoms, 36 k-points, spin-polarised, 6 steps): 13 s on 16 vCPUs (AMD EPYC).", "PBEsol+U single point with band energies, 4 runs (24 atoms, 140 k-points, spin-polarised): from 17 s (bands at 20 k-points) to 23 s (bands at 103 k-points) on 16 vCPUs (AMD EPYC), summing to 79 s.", "PBEsol+U DFPT permittivity and Born charges with their ground state (24 atoms, 60 k-points, 240-point k-mesh for the field's response in a reduced basis, spin-polarised): 7.1 min on 16 vCPUs (AMD EPYC).", "phonopy, phonon spectrum and thermal properties from given force constants (12 atoms): 3 s on 4 vCPUs (AMD EPYC).", "phonopy, phonon density of states from given force constants (12 atoms): 2 s on 4 vCPUs (AMD EPYC).", "phonopy, phonon dispersion from given force constants (12 atoms): 1 s on 4 vCPUs (AMD EPYC).", "Together these used 93 vCPU-hours."]}}